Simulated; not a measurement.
{"formula": "Fe4SnAs12", "space_group": "Im-3", "property": "magnetic ground state among collinear orders", "method": {"name": "r²SCAN", "program": "dft", "known_error": "On metals of V to Ni other than oxides and halides in our tests, it told rightly whether a magnet has a net moment or is an antiferromagnet in 82 of 96, made strong magnets' net moments 14% too large on average, and gave moments to 13 of 22 that have no magnetic order. Its competing phases and elements may have used any of our builds. Put on one zero, their energies agreed within 0.13 meV per atom in nine of ten, but about one magnetic run in fifty ended in another state."}, "notes": ["The moments are spins alone, and a site's is that within a sphere whose radius is about 0.4 of its atom's shortest bond.", "The values with spin–orbit coupling rest on a further run, with no atom moved and the spins started along c. All the others leave it out.", "r²SCAN puts the magnetic metals Cr, Fe and Co too low in energy beside many of their compounds, so one that has been made can seem unstable, most of all where that element is among its competing phases.", "Plain r²SCAN's moments in the antiferromagnetic metals that we tested were about right where the measured ones are large, but 1 to 2 μB too high where those are about 2 μB or less. Plain r²SCAN also gives moments, small or large, to many metals that have no magnetic order."], "caution": "Some of these results are doubtful; see the notes after them.", "structure": {"cell": {"a": 8.37}, "sites": [["Fe", "8c", 0.25, 0.25, 0.25], ["Sn", "2a", 0, 0, 0], ["As", "24g", 0, 0.1511, 0.3443]], "relaxed_in": "r²SCAN", "starting_structure": "a calculated one from the Alexandria database"}, "values": {"magnetic_order": "antiferromagnetic", "kind_of_order_is_decided_in_this_method": true, "net_moment_μB_per_formula_unit": 0.0, "site_moments_μB": {"Fe": [1.2, -1.2]}, "with_spin_orbit": {"sizes_of_spin_moments_μB": {"Fe": 1.21}}, "without_it_on_the_same_k_points": {"sizes_of_spin_moments_μB": {"Fe": 1.2}}, "list_of_orders": [{"order": "the ground state's order (spins opposed in all of the Fe–Fe pairs at 4.18 Å)", "energy_meV_per_magnetic_atom": -43}, {"order": "spins opposed in 2/3 of the Fe–Fe pairs at 4.18 Å", "energy_meV_per_magnetic_atom": -32}, {"order": "spins opposed in half of the Fe–Fe pairs at 4.18 Å", "energy_meV_per_magnetic_atom": -26}, {"order": "spins opposed in 1/3 of the Fe–Fe pairs at 4.18 Å", "energy_meV_per_magnetic_atom": -24}, {"order": "parallel spins (0.9 μB on Fe)", "energy_meV_per_magnetic_atom": 0}]}, "ground_state": {"method": "r²SCAN", "program": "dft", "energy_above_hull_meV_per_atom": 59}, "notes_on_the_results": {"notes": ["By their coarse meshes of k-points, the list's energies can be several meV off.", "Spins are opposed in all of the Fe–Fe pairs at 4.18 Å and in none at 5.92 Å. The spins form alternating (111) layers, 2.4 Å apart.", "This is the lowest state found from ten collinear starts. The list's distances and energies, per Fe, are from rougher runs with fewer k-points, on the structure relaxed from parallel spins. With the two compared states relaxed and with the full k-points, this state lies 48 meV per Fe below parallel spins. The list leaves out the state without moments, which lies at +127."]}}